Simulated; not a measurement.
{"formula": "Ti5Zn", "space_group": "P-62m", "property": "magnetic ground state among collinear orders", "method": {"name": "r²SCAN", "program": "dft", "known_error": "On metals with no moment on V to Ni or in an f shell in our tests, it told rightly whether a magnet has a net moment or is an antiferromagnet in 4 of 7, gave moments to 7 of 18 that have no magnetic order, and made weak magnets' moments several times too large. Its competing phases and elements may have used any of our builds. Put on one zero, their energies agreed within 0.13 meV per atom in nine of ten, but about one magnetic run in fifty ended in another state."}, "notes": ["The moments are spins alone, and a site's is that within a sphere whose radius is about 0.4 of its atom's shortest bond.", "A label such as Ti1 counts that element's sites, in the structure's order."], "caution": "Some of these results are doubtful; see the notes after them.", "structure": {"cell": {"a": 4.982, "c": 4.64}, "sites": [["Ti", "2c", "1/3", "2/3", 0], ["Ti", "3g", 0.3183, 0, 0.5], ["Zn", "1a", 0, 0, 0]], "relaxed_in": "r²SCAN", "starting_structure": "a calculated one from the Open Quantum Materials Database"}, "values": {"magnetic_order": "ferromagnetic", "kind_of_order_is_decided_in_this_method": false, "net_moment_μB_per_formula_unit": 0.07, "magnetisation_T": 0.008, "site_moments_μB": {"Ti1": 0.13, "Ti2": -0.06}, "spin_polarisation_at_fermi_level_percent": -12, "list_of_orders": [{"order": "parallel spins", "energy_meV_per_magnetic_atom": -0.9}, {"order": "no moments", "energy_meV_per_magnetic_atom": 0}]}, "ground_state": {"method": "r²SCAN", "program": "dft", "energy_above_hull_meV_per_atom": 57}, "notes_on_the_results": {"notes": ["By their coarse meshes of k-points, the list's energies can be several meV off.", "The polarisation is averaged over about 0.1 eV, and is negative since it favours the minority spin.", "The magnetic order is undecided, since the lowest states are too close to rank with confidence. The values are for one of them. DFT often gives a metal weak moments that the real one lacks, so this one's may not be real.", "No state is clearly lower than this one, of those found from eight collinear starts. The list's distances and energies, per magnetic atom, are from rougher runs with fewer k-points, on the structure relaxed from parallel spins. With the full k-points, and relaxed only where that promised a gain, the best other state lies 0.2 meV per magnetic atom higher. One rougher run, whose opposed spins are slight within the atomic spheres, ended 0.8 meV per magnetic atom above parallel spins, and isn't counted among the other states. The atoms that count as magnetic here are 2/5 of the Ti."]}}